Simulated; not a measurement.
{"formula": "Y2MnCoSi2", "space_group": "P-4m2", "property": "relaxed structure and formation energy", "method": {"name": "r²SCAN", "program": "dft", "known_error": "On magnetic metals in our tests, it missed measured formation enthalpies by 0.08 eV per atom and volumes by 2% on average. Its competing phases and elements may have used any of our builds. Put on one zero, their energies agreed within 0.13 meV per atom in nine of ten, but about one magnetic run in fifty ended in another state."}, "notes": ["A learned potential took the relaxation's first steps, and DFT finished it. No distortion of lower symmetry was looked for, except any that an order of spins or orbitals brings, so the crystal may be unstable against one.", "The hull is built from a list of measured and predicted phases of these elements, in the same method. Most of those were relaxed by a learned potential and then loosely by DFT, which in a few left the potential's cell as it was.", "In our tests the cohesive energies of 22 transition metals missed by 0.4 eV per atom on average, and a compound carries its elements' errors in proportion.", "The states at the Fermi level are averaged over about 0.1 eV.", "Our list of phases has no other structure of this formula, so none was compared.", "r²SCAN puts the magnetic metals Cr, Fe and Co too low in energy beside many of their compounds, so one that has been made can seem unstable, most of all where that element is among its competing phases. In our tests, the formation energies of CoSb, Co₂P, Zr₂Co, HfCo₂, FeGe, FeSi and Cr₃Si lay about 0.1 to 0.2 eV per atom above measured ones, but those of Pt's alloys with Cr or Fe (CrPt₃, FePt, FePt₃ and Fe₃Pt) lay about as far below.", "r²SCAN can give a metal moments that are too large, or that the real one lacks, and can choose the wrong order."], "structure": {"cell": {"a": 3.978, "c": 6.967}, "sites": [["Y", "2g", 0, 0.5, 0.3298], ["Mn", "1a", 0, 0, 0], ["Co", "1b", 0.5, 0.5, 0], ["Si", "2g", 0, 0.5, 0.7962]], "relaxed_in": "r²SCAN", "before_relaxation": {"source": "a calculated one from the Open Quantum Materials Database", "space_group": "P-4m2", "cell": {"a": 3.979, "c": 6.726}, "sites": [["Y", "2g", 0, 0.5, 0.3245], ["Mn", "1a", 0, 0, 0], ["Co", "1b", 0.5, 0.5, 0], ["Si", "2g", 0, 0.5, 0.8057]]}}, "values": {"formation_energy_eV_per_atom": -0.659, "energy_above_hull_meV_per_atom": 35, "cohesive_energy_eV_per_atom": 4.91, "band_gap_eV": 0.0, "states_at_fermi_level_per_eV_per_atom": 0.53, "unenhanced_sommerfeld_coefficient_mJ_per_K2_per_mol_of_atoms": 1.24, "density_g_per_cm3": 5.24, "volume_Å3_per_atom": 18.38, "magnetic_order": "ferrimagnetic", "kind_of_order_is_decided_in_this_method": true, "net_moment_μB_per_formula_unit": 2.53, "dimensions_of_bonding": 3, "is_polar": false, "nearest_neighbours_Å": {"Co–Si": 2.44, "Mn–Si": 2.44, "Y–Si": 2.95}, "neighbours": {"Y": "5 Si (4 at 2.95 and 1 at 3.25 Å), 2 Mn at 3.04 Å, 2 Co at 3.04 Å and 4 Y at 3.68 Å [1 more Si at 3.72 Å]", "Mn": "4 Si at 2.44 Å, 4 Co at 2.81 Å and 4 Y at 3.04 Å", "Co": "4 Si at 2.44 Å, 4 Mn at 2.81 Å and 4 Y at 3.04 Å", "Si": "2 Mn at 2.44 Å, 2 Co at 2.44 Å and 5 Y (4 at 2.95 and 1 at 3.25 Å) [1 more Y at 3.72 Å]"}, "shortest_distances_of_other_pairs_Å": {"Mn–Mn": 3.98, "Co–Co": 3.98, "Si–Si": 3.98}, "lowest_mixture_of_other_formulas": [{"formula": "Y2MnSi2", "space_group": "C2/m", "share_of_atoms": 0.5, "formation_energy_eV_per_atom": -0.781, "structure_is_from": "Alexandria"}, {"formula": "YCoSi", "space_group": "P4/nmm", "share_of_atoms": 0.4, "formation_energy_eV_per_atom": -0.702, "structure_is_by_analogy": true}, {"formula": "Mn2Co", "space_group": "I4/mmm", "share_of_atoms": 0.1, "formation_energy_eV_per_atom": -0.227, "structure_is_from": "our own calculations"}], "energy_above_that_mixture_meV_per_atom": 35}, "notes_on_the_results": {"notes": ["The formation energy is relative to hcp Y (ferromagnetic in r²SCAN, unlike the real metal; the moments lower that metal by about 40 meV per Y atom), antiferromagnetic δ-Mn (lower in r²SCAN than its usual form), ferromagnetic fcc Co (lower in r²SCAN than its usual form) and diamond Si."]}, "run_times": {"relaxation_and_ground_state": ["The learned potential PET-OMat, first guess at the structure, which DFT may not use (6 atoms): 8 s on 4 vCPUs (Intel Xeon).", "r²SCAN single point, 2 runs (spin-polarised): 32 s (12 atoms, 196 k-points, light settings) and 75 s (6 atoms, 96 k-points) on 4 vCPUs (AMD EPYC).", "r²SCAN relaxation, 4 runs (spin-polarised): from 13 s (6 atoms, 384 k-points, 6 steps) to 46 s (12 atoms, 392 k-points, 5 steps) on 16 vCPUs, summing to 1.8 min.", "r²SCAN single point, 9 runs (spin-polarised): from 14 s (6 atoms, 384 k-points, light settings) to 39 s (12 atoms, 196 k-points, light settings) on 4 vCPUs (AMD EPYC), summing to 3.3 min.", "r²SCAN single point, 6 runs (spin-polarised): from 13 s (12 atoms, 200 k-points, light settings) to 30 s (12 atoms, 250 k-points, light settings) on 16 vCPUs (AMD EPYC), summing to 2.3 min.", "r²SCAN single point with band energies (6 atoms, 784 k-points, bands at 205 k-points, spin-polarised): 14 s on 16 vCPUs (Intel Xeon).", "Together these used 89 vCPU-minutes."]}}